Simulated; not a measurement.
{"property": "capture of carriers at a defect's level", "host": "zinc-blende GaAs", "formula": "GaAs", "space_group": "F-43m", "defect": "Cu on a site of Ga next to Ga on a site of As", "symbol": "Cu_Ga–Ga_As", "level": "(-1/-2)", "series": ["Capture at the levels of Cu_Ga–Ga_As in zinc-blende GaAs", "Capture at the (-1/-2) level of Cu_Ga in zinc-blende GaAs, alone and with a neighbouring defect", "Capture at the (-1/-2) level of Ga_As in zinc-blende GaAs, alone and with a neighbouring defect"], "method": "Every value is calculated by DFT, and not measured, in our plane-wave PAW DFT code. Each is under its method's name: the screened hybrid HSE06; DD-r²SCAN, which is r²SCAN with a share of 1/ε∞ = 0.086 of unscreened exact exchange; the middle-range hybrid HISS; or plain r²SCAN, whose gap is too narrow. The cell has 216 sites, on r²SCAN's lattice, with one mean-value k-point and smooth cutoffs centred on 360 eV (HSE06 and HISS) and 450 eV (DD-r²SCAN and r²SCAN). The defect's runs and the band edges take large frozen cores for As. Each charge's start came from a search of many sites, shapes and spins in r²SCAN and HSE06, on an earlier build. HSE06 relaxed those starts. To find two states that a downhill path joins, one charge's structure is then given the other charge and relaxed. Each method relaxed both states at those spins, and followed each along the line through the minima, with closed shells kept unpolarised. Lower electronic states were searched for at both minima's structures, and not at the other points. The points take a looser SCF tolerance than the default, which moved a test's energy by under 0.2 meV. Where the carrier leaves its orbital on the defect, the difference of the two curves is extended as a straight line. Levels have Kumagai and Oba's correction (Phys. Rev. B 89, 195205), and count from that method's own band edges. The ions beyond the cell are added, as a second vibration that a point charge displaces, to the relaxation energies, Huang–Rhys factors, light, barriers and cross-sections. Cross-sections follow Alkauskas, Yan and Van de Walle (Phys. Rev. B 90, 075202), on each method's anharmonic curves. All take HSE06's electron–phonon coupling with the bands within 26 meV of the edge, uncorrected for the cell's charge, and a point charge's Sommerfeld factor at HSE06's harmonic mean mass. That analysis is by our own code. There is no spin–orbit coupling, dispersion term, vibrational entropy or narrowing of the gap by vibrations.", "lab_check": {"result": "This kind missed most of the marks that were set before it was compared with measurements. Only its levels passed. The figures are HSE06's, mostly for Si, Ge and GaN, and no gate oxide or silicon nitride was checked.", "levels": "Passed in HSE06 and DD-r²SCAN, and missed in the other two. 55 of 57 were found, and missed by 0.13 eV on average (10% of the gap), and by up to 0.67. DD-r²SCAN's missed by 0.13, HISS's by 0.18 and r²SCAN's by 0.28. Differences within a host missed by 0.14 eV, which is 90% of their mean size, though those over 0.2 eV had the right sign in 93% of pairs. The only three in oxides (Ga₂O₃ and ZnO) were all about 0.4 eV too shallow (34 to 71% of their depth). HSE06's gaps of GaN and AlN are 8% too narrow, and the other hybrids' 5 to 16% too wide. Oxides' gaps may be further off.", "relaxation_energies": "Missed. 20 were too large by 0.17 eV on average (53% of the measured mean), as an offset and not a factor, and the other hybrids' were larger still. In GaN about 0.07 eV of that comes from how the measured ones are defined. Changes within a host were good to 28%, and those over 0.1 eV had the right sign in 96% of pairs. Ten phonon energies were 37% too low, largely as they leave out the ions beyond the cell.", "light": "Missed. All 16 energies were too low, by 0.45 eV on average (17%; DD-r²SCAN's missed by 12% and HISS's by 11%) and by up to 1.3 in ZnO, though changes over 0.2 eV within a host all had the right sign. Ten widths in GaN were within 11% on average, but their order was unreliable.", "cross_sections": "Missed badly. 30 of 44 got a value. The 16 that release under three times their relaxation energy were off by a median factor of 10, and by up to 10⁵. The other 14 were off by a median factor of about 6,000, and by up to 10¹⁰ or more, nearly all too low, as were all 7 at attractive centres.", "barriers": "Missed. The cross-sections' own had a value for only 11, which missed by 0.02 eV on average, or as much as their size. Of the 16 classical barriers on the curves, 8 were under 0.1 eV, and the rest were 0.12 to 2.3 eV. So a high barrier or a small cross-section here doesn't show that the real capture is slow."}, "known_error": "A random sample, of 69 levels of 25 defects, was repeated in HSE06 in a cell about twice as large, at one k-point. In gaps over 2 eV the levels moved by 0.3% of the gap on average, the relaxation energies by 1.5% of their mean and the barriers by 5% of theirs. In narrower gaps those were 1.3%, 7% and 27%, the last mostly in a few cases. Cross-sections typically moved under twofold, but at worst by over 10⁵ (in Ge). By the later, fuller set of those repeats, about one in nine distances between the minima, and one in seven Huang–Rhys factors, moved by 10% or more. Searching 26 crossings in all coordinates changed their barriers by about 20% of their mean, and lowered 5 by over 0.1 eV. In a small cell, VASP's HSE06 repeated 172 sums of the two relaxation energies to 0.3% of their mean in the wider gaps, and to 0.5% in the narrower. In one more it ended in another electronic state, and was 55% higher. A barrier that rests on an extended curve is rough. Searching 61 defects again, with three times the random moves, found a lower state at 7 of their 183 stable charges (4%).", "definitions": "Q is the mass-weighted distance along the straight line from the higher charge's minimum (x = 0) to the lower's (x = 1). A charge's relaxation energy is its energy at the other's structure above its own minimum. Its phonon energy is from the cell's curvature along Q about that minimum, and its Huang–Rhys factor counts the phonons in its relaxation. A barrier on the curves is the least classical energy at which the two states meet, with the carrier at its band's edge. Tunnelling or a crossing off the line can make a real activation energy far lower, and a repulsive centre's field adds to it. Marcus's is (released − λ)²/4λ, for the mean relaxation energy λ, where the two are within twofold. A capture is inverted if it releases more than the final charge's relaxation energy. Light's energies are vertical ones, between the level and that band's edge. They're given where they lie in the gap and both charges keep the carrier on the defect, and don't show that it glows. A width is at half height, for a Gaussian. It takes one vibration along the line for all those in the cell, and so is narrower than they would give wherever soft and stiff ones both take part. A cross-section is for direct capture by many phonons alone, into one final structure, and is the coefficient over √(3kT/m), with the density-of-states mass. It leaves out capture through excited or hydrogen-like states, other vibrations, Auger capture and light, so a real one can be far larger. The carrier is taken to be in its band, though many oxides trap holes by themselves. A host's atom between the sites, with an empty site beside it, has sometimes just swung aside by about 1 Å, with its bonds whole. A small v is a vacancy.", "notes_with_values_in_HSE06_unless_they_name_another_method": ["Some of these results are doubtful; see the notes after them."], "band_gap_eV": {"HSE06": 1.35, "DD-r²SCAN": 1.35, "HISS": 1.72, "r²SCAN": 0.96}, "level_above_valence_band_eV": {"HSE06": 0.65, "DD-r²SCAN": 0.67, "HISS": 0.71, "r²SCAN": 0.54}, "distance_between_the_minima_u½Å": {"HSE06": 2.24, "DD-r²SCAN": 2.03, "HISS": 2.29, "r²SCAN": 1.77}, "longest_move_of_an_atom_Å": {"HSE06": 0.13, "DD-r²SCAN": 0.11, "HISS": 0.13, "r²SCAN": 0.08}, "part_of_each_relaxation_energy_from_ions_beyond_the_cell_eV": 0.01, "states": [{"charge": -1, "net_spin_μB": 1, "structure_in_HSE06": "One Ga lies on a 4-fold site of As, with 3 Ga at 2.42 to 2.52 Å and 1 Cu at 2.64 Å. One Cu lies on a 4-fold site of Ga, with 3 As at 2.34 Å and 1 Ga at 2.64 Å. Those two atoms are 2.64 Å apart.", "relaxation_energy_eV": {"HSE06": 0.14, "DD-r²SCAN": 0.12, "HISS": 0.17, "r²SCAN": 0.09}, "phonon_energy_meV": {"HSE06": 15, "DD-r²SCAN": 15, "HISS": 17, "r²SCAN": 15}, "Huang_Rhys_factor": {"HSE06": 8.7, "DD-r²SCAN": 7.3, "HISS": 10.0, "r²SCAN": 5.8}}, {"charge": -2, "net_spin_μB": 0, "structure_in_HSE06": "One Ga lies on a 4-fold site of As, with 3 Ga at 2.41 Å and 1 Cu at 2.78 Å. One Cu lies 0.30 Å from a 4-fold site of Ga, with 3 As at 2.33 Å and 1 Ga at 2.78 Å. Those two atoms are 2.78 Å apart.", "relaxation_energy_eV": {"HSE06": 0.19, "DD-r²SCAN": 0.17, "HISS": 0.24, "r²SCAN": 0.12}, "phonon_energy_meV": {"HSE06": 17, "DD-r²SCAN": 18, "HISS": 19, "r²SCAN": 17}, "Huang_Rhys_factor": {"HSE06": 11.0, "DD-r²SCAN": 9.0, "HISS": 12.0, "r²SCAN": 6.8}}], "electron_capture": {"reaction": "Cu_Ga–Ga_As(-1) + e⁻ → Cu_Ga–Ga_As(-2)", "centre": "repulsive", "energy_released_eV": {"HSE06": 0.7, "DD-r²SCAN": 0.67, "HISS": 1.01, "r²SCAN": 0.42}, "barrier_on_the_curves_eV": {"HSE06": 0.24, "DD-r²SCAN": 0.26, "HISS": 0.46, "r²SCAN": 0.12}, "Marcus's_barrier_eV": {"HSE06": 0.43, "DD-r²SCAN": 0.49, "HISS": 0.78, "r²SCAN": 0.22}, "emitted_light_eV": {"HSE06": 0.51, "DD-r²SCAN": 0.51, "HISS": 0.77, "r²SCAN": 0.29}, "its_width_at_0_K_eV": {"HSE06": 0.15, "DD-r²SCAN": 0.14, "HISS": 0.17, "r²SCAN": 0.12}, "absorbed_light_that_frees_the_carrier_eV": {"HSE06": 0.84, "DD-r²SCAN": 0.79, "HISS": 1.18, "r²SCAN": 0.51}, "doubts_on_the_cross_section": "In HSE06 the capture releases over three times its relaxation energy, where one vibration gives far too little, and other routes usually take over. The coupling along the line is very weak, as it is where symmetry forbids it, so other vibrations, or a band just past the edge, may carry the capture. With the coupling at Cu_Ga–Ga_As(-1) instead, HSE06 gives 4.2e-23 cm².", "direct_multiphonon_cross_section_at_300_K_cm²": {"HSE06": 3.9e-24, "DD-r²SCAN": 2e-24, "HISS": "under 1e-24", "r²SCAN": 1.8e-22}, "in_HSE06": {"coupling_eV_per_u½Å": 0.0, "coupling_taken_at": "Cu_Ga–Ga_As(-2)", "Sommerfeld_factor_at_300_K": 0.24, "coefficient_at_300_K_cm³_per_s": 1.8e-16, "cross_section_cm²": {"150 K": "under 1e-24", "450 K": 4.1e-23}, "its_activation_energy_near_300_K_eV": 0.17}}, "hole_capture": {"reaction": "Cu_Ga–Ga_As(-2) + h⁺ → Cu_Ga–Ga_As(-1)", "centre": "attractive", "energy_released_eV": {"HSE06": 0.65, "DD-r²SCAN": 0.67, "HISS": 0.71, "r²SCAN": 0.54}, "barrier_rests_on_an_extended_curve_in": "HSE06, DD-r²SCAN, HISS and r²SCAN", "barrier_on_the_curves_eV": {"HSE06": 0.67, "DD-r²SCAN": 0.92, "HISS": 0.65, "r²SCAN": 0.71}, "Marcus's_barrier_eV": {"HSE06": 0.35, "DD-r²SCAN": 0.5, "HISS": 0.3, "r²SCAN": 0.43}, "emitted_light_eV": {"HSE06": 0.51, "DD-r²SCAN": 0.56, "HISS": 0.54, "r²SCAN": 0.45}, "its_width_at_0_K_eV": {"HSE06": 0.1, "DD-r²SCAN": 0.1, "HISS": 0.11, "r²SCAN": 0.09}, "absorbed_light_that_frees_the_carrier_eV": {"HSE06": 0.84, "DD-r²SCAN": 0.84, "HISS": 0.95, "r²SCAN": 0.66}, "doubts_on_the_cross_section": "In HSE06 the capture releases over three times its relaxation energy, where one vibration gives far too little, and other routes usually take over. An attractive centre often captures much faster through its hydrogen-like states.", "direct_multiphonon_cross_section_at_300_K_cm²": {"HSE06": 6.5e-20, "DD-r²SCAN": 6.6e-22, "HISS": 1.1e-19, "r²SCAN": 9.9e-20}, "its_range_among_the_hybrids_in_decades": 2.2, "in_HSE06": {"coupling_eV_per_u½Å": 0.037, "coupling_taken_at": "Cu_Ga–Ga_As(-1)", "Sommerfeld_factor_at_300_K": 8.7, "coefficient_at_300_K_cm³_per_s": 1e-12, "cross_section_cm²": {"150 K": 3.3e-22, "450 K": 2.4e-18}, "its_activation_energy_near_300_K_eV": 0.23}}, "agreement_between_methods": {"the_level_lies": {"in the gap's lower half": "HSE06 and HISS", "in the gap's upper half": "DD-r²SCAN and r²SCAN"}, "the_lower_barrier_on_the_curves_is": {"the electron's": "HSE06, DD-r²SCAN, HISS and r²SCAN"}, "the_electron's_capture_is": {"inverted": "HSE06, DD-r²SCAN, HISS and r²SCAN"}, "the_hole's_capture_is": {"inverted": "HSE06, DD-r²SCAN, HISS and r²SCAN"}, "range_of_λ_among_the_hybrids_as_percent_of_its_mean": 37}, "atoms_in_HSE06": {"orbital_that_takes_the_carrier": "By Löwdin's projections at x = 0.5 and one k-point, which can make like atoms differ, it has 15% on Ga1 (mostly p), 10% on Ga4 (mostly p) and 10% on Ga3 (mostly p), and 18% on the half of the atoms that is furthest from the defect.", "bonds_and_near_distances_that_change_most_Å_from_-1_to_-2": ["Ga1–Cu1 2.635 → 2.776", "Ga4–Ga1 2.524 → 2.407", "Ga3–Ga1 2.515 → 2.408", "Ga4–As6 2.485 → 2.517", "As5–Ga6 2.456 → 2.424", "As4–Ga5 2.455 → 2.424"], "columns": "atom | place at x = 0, in Å from the defect's middle | move to x = 1, in Å | moments at x = 0 and 1, in μB | Bader charges likewise", "nearest_atoms": ["Ga1 | 0.78 -0.78 -0.73 | 0.03 -0.04 -0.12 | 0.18 0.00 | 0.14 0.14", "Cu1 | -0.78 0.78 0.73 | -0.01 0.01 0.03 | 0.03 0.00 | 0.11 0.13", "As1 | -1.98 1.98 -0.87 | 0.01 -0.01 0.00 | 0.00 0.00 | -0.74 -0.74", "As2 | -1.95 -0.85 1.93 | -0.01 0.00 -0.01 | 0.03 0.00 | -0.72 -0.74", "As3 | 0.84 1.95 1.93 | 0.00 0.01 -0.01 | 0.03 0.00 | -0.72 -0.74", "Ga2 | 2.16 -2.17 0.69 | -0.02 0.03 -0.04 | 0.00 0.00 | 0.54 0.53", "Ga3 | 2.12 0.70 -2.25 | 0.01 0.01 0.09 | 0.12 0.00 | 0.58 0.53", "Ga4 | -0.70 -2.13 -2.25 | -0.01 -0.01 0.09 | 0.12 0.00 | 0.58 0.53", "As4 | 3.63 2.04 -0.83 | 0.04 0.05 -0.01 | 0.06 0.00 | -0.80 -0.83", "As5 | -2.05 -3.63 -0.83 | -0.05 -0.04 -0.01 | 0.06 0.00 | -0.80 -0.83", "As6 | 0.77 -3.59 -3.62 | -0.03 0.00 0.01 | 0.02 0.00 | -0.81 -0.81", "Ga5 | 5.05 3.45 -2.25 | 0.03 0.02 0.01 | 0.02 0.00 | 0.81 0.81", "Ga6 | -3.45 -5.05 -2.25 | -0.02 -0.03 0.01 | 0.02 0.00 | 0.81 0.81"]}, "curves_in_HSE06": {"columns": "x | Q in u½Å | the cell's energy in eV above its own minimum, of Cu_Ga–Ga_As(-1) | of Cu_Ga–Ga_As(-2). Brackets mark a point that the curve leaves out, as one charge's electrons are changing their state there or before it, and a dash one that wasn't obtained.", "points": ["-4.26 | -9.54 | 2.381 | –", "-3.13 | -7.00 | 1.397 | (2.697)", "-2.06 | -4.61 | 0.604 | 1.567", "-1.04 | -2.32 | 0.150 | 0.718", "0.00 | 0.00 | 0.000 | 0.178", "0.25 | 0.56 | 0.008 | 0.100", "0.50 | 1.12 | 0.032 | 0.045", "0.75 | 1.68 | 0.071 | 0.011", "1.00 | 2.24 | 0.124 | 0.000", "1.88 | 4.21 | (0.420) | 0.140", "2.83 | 6.34 | (0.948) | 0.590", "3.85 | 8.62 | (1.766) | 1.371", "5.03 | 11.26 | – | 2.539"]}, "host_crystal": {"primitive_cell_Å": ["2.8340 -2.8341 0.0000", "-2.8340 0.0000 -2.8340", "2.8340 2.8341 0.0000"], "supercell_matrix": [[3, 6, 3], [3, 0, 3], [3, 0, -3]], "nearest_image_Å": 17, "means_over_directions_in_r²SCAN": {"optical_permittivity": 11.67, "static_permittivity": 13.6, "mean_longitudinal_optical_phonon_meV": 36}, "masses_of_one_band_and_valley_in_HSE06": {"electron": {"density_of_states": 0.061, "harmonic_mean": 0.061}, "hole": {"density_of_states": 0.58, "harmonic_mean": 0.13}}}, "notes_on_the_results": {"notes_with_values_in_HSE06_unless_they_name_another_method": ["In this host bonds that should be equal can come out slightly unequal. "]}, "run_times": ["HSE06 relaxation and search for lower electronic states in our DFT code, 3 runs (216 atoms): 34 to 50 s each on one H100.", "HSE06 in our DFT code: both charges' relaxations, the points of both curves, and the searches for lower electronic states (216 atoms): 364 s on one H100.", "HSE06 relaxation of the perfect supercell, and band edges in the primitive cell, in our DFT code (216 atoms): 17 s on one H200.", "HSE06 electron–phonon couplings with the band edges in our DFT code (216 atoms): 265 s on one H100.", "DD-r²SCAN in our DFT code: both charges' relaxations, the points of both curves, and the searches for lower electronic states (216 atoms): 517 s on one H100.", "DD-r²SCAN relaxation of the perfect supercell, and band edges in the primitive cell, in our DFT code (216 atoms): 23 s on one H100.", "HISS in our DFT code: both charges' relaxations, the points of both curves, and the searches for lower electronic states (216 atoms): 473 s on one H100.", "HISS relaxation of the perfect supercell, and band edges in the primitive cell, in our DFT code (216 atoms): 28 s on one H200.", "r²SCAN in our DFT code: both charges' relaxations, the points of both curves, and the searches for lower electronic states (216 atoms): 2,593 s on 32 vCPUs (Intel Xeon 6975P-C).", "r²SCAN relaxation of the perfect supercell, and band edges in the primitive cell, in our DFT code (216 atoms): 41 s on 32 vCPUs (AMD EPYC)."]}